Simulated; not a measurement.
{"formula": "PbS", "space_group": "Cmcm", "property": "effective masses", "method": {"name": "r²SCAN+rVV10 without spin–orbit coupling or phonons, as the bare bands' conductivity masses, averaged over each edge's carriers at 300 K", "program": "The DFT code and BoltzTraP2 26.3.1", "known_error": "Without spin–orbit coupling, masses in compounds of Tl, Pb, Bi, Po or At can be far off, and in our tests on two lead chalcogenides were about four times the measured ones or more."}, "notes": ["The layers lie in the ac plane.", "A carrier's mass is the harmonic mean over directions.", "The distance to the next band is the least at one k-point, among the states within 0.1 eV of the edge.", "Spin–orbit coupling on its heavy atoms can change the masses markedly.", "Coordinates of k are in the reciprocal axes of the conventional cell.", "The remaining notes are on the crystal's structure and ground state.", "Without spin–orbit coupling, the gap in r²SCAN+rVV10 of a compound of Pb, Bi or Po can be far wider than the real one, as it is in PbTe and Bi₂Te₃.", "With spin–orbit coupling a gap in r²SCAN+rVV10 is usually too narrow, so it needn't be nearer the real one than the gap without."], "structure": {"cell": {"a": 4.13, "b": 11.734, "c": 4.258}, "sites": [["Pb", "4c", 0, 0.1276, 0.25], ["S", "4c", 0, 0.3562, 0.25]], "relaxed_in": "r²SCAN+rVV10", "starting_structure": "a calculated one from the Materials Project"}, "values": {"electron_mass_mₑ": 0.24, "electron_masses_by_direction_mₑ": {"along b": 0.091, "along c": 1.1, "along a": 3.2}, "electron_mass_within_layers_mₑ": 1.7, "electron_density_of_states_mass_mₑ": 0.94, "effective_density_of_conduction_states_at_300_K_per_cm3": 2.3e+19, "conduction_bottom_at": "zone-boundary point k = (0, 1, 0)", "distance_to_the_next_conduction_band_eV": 2.0, "hole_mass_mₑ": 0.26, "hole_masses_by_direction_mₑ": {"along a": 0.18, "along c": 0.18, "along b": 1.9}, "hole_mass_within_layers_mₑ": 0.18, "hole_density_of_states_mass_mₑ": 0.61, "effective_density_of_valence_states_at_300_K_per_cm3": 1.2e+19, "valence_top_at": "near k = (0, 1, 0.37)", "distance_to_the_next_valence_band_eV": 0.54}, "measured": ["Measured on PbS (halite, Fm-3m): electron mass 0.16 m_e.", "Measured on PbS (Fm-3m): electron mass 0.1 m_e.", "Measured on PbS (halite, Fm-3m): electron mass 0.16 m_e (density-of-states).", "Measured on PbS (Fm-3m): electron mass 0.16 m_e (300 K, n-type, 1-17e17 cm-3, apparent Faraday mass assuming spherical energy surfaces, Faraday rotation).", "Measured on PbS (Fm-3m): hole mass 0.1 m_e (approximate).", "Measured on PbS (halite, Fm-3m): hole mass 0.1 m_e (density-of-states).", "Measured on PbS (Fm-3m): hole mass 0.1 m_e."], "ground_state": {"method": "r²SCAN+rVV10", "program": "dft", "energy_above_hull_meV_per_atom": 19, "magnetic_order": "none"}, "notes_on_the_results": {"notes": ["The remaining notes are on the crystal's structure and ground state.", "The crystal lies 19 meV per atom above another structure of this formula, a measured one (COD 9013402) in space group Fm-3m."]}, "run_times": {"this_property": ["r²SCAN+rVV10 single point with band energies, 7 runs (4 atoms, 120 k-points): from 4 s (bands at 1 k-point) to 18 s (bands at 320 k-points) on 4 vCPUs, summing to 83 s.", "BoltzTraP2, band interpolation and Boltzmann transport (4 atoms, 4 bands, 605 irreducible k-points): 32 s on 4 vCPUs (Intel Xeon).", "Together these used 7.7 vCPU-minutes."]}}